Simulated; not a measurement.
{"formula": "K3Mg(CO3)(PO4)", "space_group": "Pmmn", "property": "phonon spectrum", "method": {"name": "harmonic phonons by finite displacements in r²SCAN", "program": "Our DFT code for the forces and phonopy 4.13 for the interpolation, with our own scripts for the force constants and sums", "known_error": "In our tests of r²SCAN, 11 of 136 crystals with a measured structure had an imaginary mode, and in 7 crystals whose lowest mode was at 20i to 73i cm⁻¹, VASP's lay within 9 cm⁻¹ of it."}, "notes": ["The force constants are from frozen waves at 8 distinct wavevectors, on a superlattice that is at least 11 Å across.", "The LO–TO splitting is from Born charges and ε∞ found by perturbation theory in our DFT code with r²SCAN.", "The optical frequencies at Γ are without the shift of the longitudinal modes.", "The zone's boundary is listed only where a wave doubles the cell.", "The dispersion's lines are in the reciprocal axes of the conventional cell, and run from Γ up to the wave that doubles the primitive cell. A point with * is interpolated, which is least sure for the lowest branches, and can make a real mode imaginary. At ζ = 0 the longitudinal modes have their shift for that direction.", "A negative frequency is an imaginary one.", "Wavevectors q are in the reciprocal axes of the conventional cell.", "The remaining notes are on the crystal's structure and ground state.", "The gap in r²SCAN is typically 20 to 30% too narrow, by our tests."], "caution": "Some of these results are doubtful; see the notes after them.", "structure": {"origin_choice": 2, "cell": {"a": 5.606, "b": 6.785, "c": 9.388}, "sites": [["K", "2a", 0.25, 0.25, 0.0696], ["K", "4e", 0.25, 0.5111, 0.7068], ["Mg", "2b", 0.25, 0.75, 0.35], ["C", "2b", 0.25, 0.75, 0.081], ["P", "2a", 0.25, 0.25, 0.421], ["O", "2b", 0.25, 0.75, 0.9448], ["O", "4e", 0.25, 0.0647, 0.3261], ["O", "4f", 0.0256, 0.25, 0.5161], ["O", "4f", 0.5529, 0.25, 0.8466]], "relaxed_in": "r²SCAN", "starting_structure": "a calculated one from the Alexandria database"}, "values": {"has_imaginary_modes": true, "most_imaginary_frequency_cm-1": -18, "most_imaginary_at": "q = (0, 0, 1/2)", "highest_frequency_cm-1": 1569, "optical_frequencies_at_gamma_cm-1": [21, 49, 77, 87, 90, 93, 99, 110, 123, 125, 128, 132, 132, 138, 138, 139, 142, 148, 149, 152, 166, 172, 176, 177, 185, 185, 188, 197, 199, 210, 210, 216, 217, 227, 241, 245, 246, 247, 248, 266, 266, 347, 363, 370, 384, 388, 421, 424, 433, 535, 566, 583, 592, 593, 594, 683, 685, 728, 730, 854, 857, 973, 980, 1036, 1047, 1048, 1048, 1053, 1068, 1070, 1103, 1390, 1397, 1476, 1522], "highest_longitudinal_frequency_at_gamma_cm-1": 1569, "frequencies_at_zone_boundary_cm-1": {"q = (0, 0, 1/2)": [-18, 35, 50, 53, 70, 77, 88, 91, 98, 100, 105, 119, 122, 125, 129, 131, 133, 144, 146, 149, 152, 156, 159, 162, 163, 172, 174, 174, 182, 191, 192, 193, 201, 208, 210, 218, 245, 246, 246, 248, 250, 255, 264, 269, 347, 363, 386, 388, 420, 424, 429, 435, 535, 566, 583, 593, 593, 602, 683, 685, 729, 730, 854, 857, 974, 981, 1036, 1047, 1048, 1048, 1052, 1069, 1069, 1149, 1390, 1397, 1476, 1569], "q = (1/2, 0, 0)": [43, 43, 84, 84, 98, 98, 102, 102, 112, 112, 123, 123, 129, 129, 142, 142, 147, 147, 152, 152, 153, 153, 158, 158, 180, 180, 180, 180, 185, 185, 198, 198, 215, 215, 218, 218, 235, 235, 243, 243, 259, 259, 267, 267, 356, 356, 372, 372, 412, 412, 422, 422, 551, 551, 586, 586, 601, 601, 689, 689, 727, 727, 855, 855, 977, 977, 1046, 1046, 1048, 1048, 1068, 1068, 1100, 1100, 1427, 1427, 1489, 1489], "q = (1/2, 0, 1/2)": [45, 45, 84, 84, 101, 101, 101, 101, 108, 108, 115, 115, 125, 125, 143, 143, 149, 149, 149, 149, 155, 155, 169, 169, 170, 170, 183, 183, 186, 186, 194, 194, 218, 218, 222, 222, 232, 232, 241, 241, 264, 264, 267, 267, 357, 357, 368, 368, 412, 412, 418, 418, 551, 551, 586, 586, 603, 603, 689, 689, 727, 727, 855, 855, 977, 977, 1046, 1046, 1049, 1049, 1068, 1068, 1098, 1098, 1424, 1424, 1492, 1492], "q = (0, 1/2, 0)": [47, 47, 68, 68, 72, 72, 82, 82, 108, 108, 118, 118, 130, 130, 135, 135, 137, 137, 137, 137, 154, 154, 161, 161, 179, 179, 182, 182, 189, 189, 192, 192, 210, 210, 211, 211, 222, 222, 246, 246, 254, 254, 306, 306, 355, 355, 383, 383, 408, 408, 422, 422, 557, 557, 588, 588, 595, 595, 684, 684, 728, 728, 857, 857, 977, 977, 1041, 1041, 1045, 1045, 1068, 1068, 1103, 1103, 1394, 1394, 1495, 1495], "q = (0, 1/2, 1/2)": [48, 48, 69, 69, 85, 85, 97, 97, 108, 108, 113, 113, 123, 123, 131, 131, 140, 140, 141, 141, 164, 164, 165, 165, 169, 169, 177, 177, 186, 186, 189, 189, 198, 198, 209, 209, 222, 222, 247, 247, 258, 258, 298, 298, 355, 355, 400, 400, 408, 408, 420, 420, 557, 557, 588, 588, 594, 594, 684, 684, 728, 728, 857, 857, 977, 977, 1039, 1039, 1041, 1041, 1068, 1068, 1107, 1107, 1394, 1394, 1500, 1500], "q = (1/2, 1/2, 0)": [56, 56, 94, 94, 104, 104, 108, 108, 120, 120, 125, 125, 135, 135, 141, 141, 143, 143, 156, 156, 166, 166, 169, 169, 170, 170, 175, 175, 184, 184, 188, 188, 202, 202, 214, 214, 222, 222, 257, 257, 258, 258, 282, 282, 354, 354, 372, 372, 418, 418, 427, 427, 543, 543, 594, 594, 595, 595, 689, 689, 727, 727, 856, 856, 977, 977, 1030, 1030, 1052, 1052, 1068, 1068, 1110, 1110, 1427, 1427, 1481, 1481], "q = (1/2, 1/2, 1/2)": [57, 57, 102, 102, 105, 105, 106, 106, 116, 116, 122, 122, 133, 133, 135, 135, 142, 142, 153, 153, 159, 159, 170, 170, 176, 176, 176, 176, 183, 183, 186, 186, 214, 214, 217, 217, 224, 224, 255, 255, 256, 256, 283, 283, 353, 353, 368, 368, 417, 417, 427, 427, 543, 543, 595, 595, 597, 597, 689, 689, 727, 727, 856, 856, 977, 977, 1031, 1031, 1051, 1051, 1068, 1068, 1106, 1106, 1426, 1426, 1482, 1482]}, "dispersion_cm-1": {"(ζ, 0, 0)": {"ζ = 0": [0, 0, 0, 21, 49, 77, 87, 90, 93, 99, 110, 123, 125, 128, 132, 133, 137, 137, 139, 142, 148, 149, 152, 166, 172, 177, 180, 185, 188, 197, 199, 210, 210, 216, 217, 227, 228, 241, 245, 246, 247, 248, 266, 266, 347, 370, 384, 388, 403, 421, 425, 433, 535, 566, 588, 592, 593, 594, 683, 685, 727, 730, 853, 857, 973, 980, 1047, 1048, 1048, 1053, 1068, 1070, 1082, 1103, 1397, 1441, 1476, 1522], "ζ = 1/4*": [32, 44, 52, 54, 87, 93, 97, 110, 113, 114, 121, 121, 123, 126, 132, 135, 136, 138, 138, 148, 149, 152, 155, 162, 168, 180, 181, 181, 185, 195, 200, 204, 211, 215, 220, 221, 234, 237, 237, 245, 252, 255, 267, 267, 351, 366, 377, 390, 397, 419, 422, 428, 540, 561, 584, 589, 594, 604, 686, 687, 727, 729, 854, 856, 974, 979, 1046, 1047, 1050, 1051, 1068, 1069, 1093, 1100, 1409, 1438, 1478, 1509], "ζ = 1/2": [43, 43, 84, 84, 98, 98, 102, 102, 112, 112, 123, 123, 129, 129, 142, 142, 147, 147, 152, 152, 153, 153, 158, 158, 180, 180, 180, 180, 185, 185, 198, 198, 215, 215, 218, 218, 235, 235, 243, 243, 259, 259, 267, 267, 356, 356, 372, 372, 412, 412, 422, 422, 551, 551, 586, 586, 601, 601, 689, 689, 727, 727, 855, 855, 977, 977, 1046, 1046, 1048, 1048, 1068, 1068, 1100, 1100, 1427, 1427, 1489, 1489]}, "(0, ζ, 0)": {"ζ = 0": [0, 0, 0, 21, 61, 77, 87, 90, 93, 104, 116, 123, 125, 128, 132, 132, 137, 137, 139, 142, 148, 149, 166, 169, 172, 176, 177, 185, 185, 188, 197, 199, 210, 210, 216, 219, 227, 241, 246, 247, 247, 248, 266, 347, 353, 363, 370, 384, 388, 421, 425, 433, 545, 566, 583, 592, 593, 594, 683, 685, 727, 730, 857, 857, 973, 980, 1036, 1047, 1048, 1053, 1068, 1070, 1095, 1103, 1390, 1397, 1476, 1522], "ζ = 1/8*": [-10, 20, 30, 33, 63, 77, 89, 91, 91, 104, 113, 124, 124, 129, 132, 133, 137, 137, 139, 142, 150, 151, 165, 167, 174, 176, 179, 185, 186, 186, 198, 200, 205, 207, 215, 218, 232, 242, 245, 246, 246, 248, 269, 347, 348, 362, 372, 384, 390, 421, 423, 432, 546, 565, 583, 593, 593, 594, 683, 685, 728, 730, 857, 857, 974, 980, 1036, 1046, 1047, 1052, 1068, 1069, 1096, 1103, 1390, 1397, 1477, 1520], "ζ = 1/4*": [14, 39, 43, 54, 73, 78, 86, 87, 99, 102, 112, 124, 124, 129, 133, 134, 135, 138, 138, 140, 153, 156, 162, 164, 175, 176, 184, 184, 184, 186, 198, 200, 202, 202, 212, 218, 233, 235, 245, 247, 247, 250, 276, 337, 349, 361, 377, 384, 395, 420, 420, 429, 548, 564, 584, 592, 594, 594, 683, 684, 728, 729, 857, 857, 974, 979, 1037, 1045, 1045, 1050, 1068, 1069, 1099, 1103, 1391, 1396, 1481, 1513], "ζ = 1/2": [47, 47, 68, 68, 72, 72, 82, 82, 108, 108, 118, 118, 130, 130, 135, 135, 137, 137, 137, 137, 154, 154, 161, 161, 179, 179, 182, 182, 189, 189, 192, 192, 210, 210, 211, 211, 222, 222, 246, 246, 254, 254, 306, 306, 355, 355, 383, 383, 408, 408, 422, 422, 557, 557, 588, 588, 595, 595, 684, 684, 728, 728, 857, 857, 977, 977, 1041, 1041, 1045, 1045, 1068, 1068, 1103, 1103, 1394, 1394, 1495, 1495]}, "(0, 0, ζ)": {"ζ = 0": [0, 0, 0, 21, 49, 77, 87, 90, 93, 99, 110, 123, 125, 128, 132, 132, 137, 137, 139, 148, 149, 152, 158, 166, 172, 176, 177, 185, 185, 188, 199, 210, 210, 216, 216, 217, 227, 241, 245, 246, 248, 250, 266, 266, 347, 363, 370, 388, 421, 425, 433, 440, 535, 566, 583, 592, 593, 603, 683, 685, 729, 730, 853, 857, 974, 980, 1036, 1047, 1048, 1048, 1053, 1068, 1070, 1149, 1390, 1397, 1476, 1569], "ζ = 1/4*": [-15, 30, 31, 51, 58, 77, 82, 87, 93, 100, 107, 124, 125, 126, 130, 131, 136, 142, 145, 147, 152, 153, 156, 168, 173, 174, 175, 177, 183, 189, 193, 196, 210, 210, 212, 217, 241, 243, 245, 246, 248, 254, 265, 268, 347, 363, 377, 388, 420, 424, 432, 437, 535, 566, 583, 593, 593, 602, 683, 685, 729, 730, 854, 857, 974, 981, 1036, 1047, 1048, 1048, 1053, 1068, 1069, 1149, 1390, 1397, 1476, 1569], "ζ = 1/2": [-18, 35, 50, 53, 70, 77, 88, 91, 98, 100, 105, 119, 122, 125, 129, 131, 133, 144, 146, 149, 152, 156, 159, 162, 163, 172, 174, 174, 182, 191, 192, 193, 201, 208, 210, 218, 245, 246, 246, 248, 250, 255, 264, 269, 347, 363, 386, 388, 420, 424, 429, 435, 535, 566, 583, 593, 593, 602, 683, 685, 729, 730, 854, 857, 974, 981, 1036, 1047, 1048, 1048, 1052, 1069, 1069, 1149, 1390, 1397, 1476, 1569]}}, "density_of_states": {"bin_width_cm-1": 100, "percent_of_modes": [8, 33, 15, 5, 5, 7, 4, 3, 3, 3, 9, 2, 0, 1, 4, 1], "percent_imaginary": "<0.1"}, "mean_frequency_cm-1": null, "zero_point_energy_meV_per_atom": null, "vibrational_entropy_J_per_K_mol_atoms": null, "isochoric_heat_capacity_J_per_K_mol_atoms": null}, "ground_state": {"method": "r²SCAN", "program": "our DFT code", "energy_above_hull_meV_per_atom": 0, "magnetic_order": "none"}, "notes_on_the_results": {"notes": ["There are imaginary modes at 1 of the 8 wavevectors that were calculated. The lowest calculated mode is 18i cm⁻¹ at q = (0, 0, 1/2). It has 41% of its kinetic energy on K, 39% on O and 11% on P, and moves the atoms mostly along b. So the crystal would probably distort at 0 K, unless zero-point motion prevents it. Heat can make such a structure stable, which harmonic phonons can't show.", "The sums over the modes don't count as values, since they need every mode to be real. With every imaginary mode taken as a real one of the same size, the sums over the zone give a mean frequency of 444 cm⁻¹, a zero-point energy of 82.5 meV per atom, and at 298 K an entropy of 21.2 and a heat capacity of 17.5 J/(K·mol of atoms). The lowest gap in the spectrum runs from 440 to 535 cm⁻¹."]}, "run_times": {"this_property": ["Our DFT code, r²SCAN single point (26 atoms, 32 k-points): 33 s on 4 vCPUs (Intel Xeon).", "Our DFT code, r²SCAN single point, 113 runs: from 6 s (26 atoms, 32 k-points) to 47 s (52 atoms, 16 k-points) on 16 vCPUs (Intel Xeon), summing to 39 min.", "Our DFT code, r²SCAN DFPT permittivity and Born charges with their ground state (26 atoms, 36 k-points, further k-points of its own for the field's response): 22 s on 16 vCPUs (Intel Xeon).", "phonopy, phonon spectrum and thermal properties from given force constants (26 atoms): 11 s on 4 vCPUs (Intel Xeon).", "phonopy, phonon density of states from given force constants (26 atoms): 2 s on 4 vCPUs (Intel Xeon).", "phonopy, phonon dispersion from given force constants (26 atoms): 2 s on 4 vCPUs (Intel Xeon).", "Together these used 11 vCPU-hours."]}}